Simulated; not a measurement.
{"formula": "HfZr2NbO", "space_group": "P4/mmm", "property": "plasma frequency and Fermi velocity", "method": {"name": "r²SCAN", "program": "The DFT code and BoltzTraP2 26.3.1", "known_error": "In our tests on 28 metals, its plasma frequencies missed the measured ones by 13% in the median and were mostly too high, most of all in the magnets Fe and FeSn, at 1.7 and 2.6 times the measured."}, "notes": ["BoltzTraP2 interpolated the bands from 224 irreducible k-points. The sums over the Fermi surface are at 300 K, without spin–orbit coupling. The plasma frequency is Drude's, unscreened. All electrons are taken to have one mean free path λ, which isn't calculated. Correlations that make electrons heavier are left out."], "structure": {"cell": {"a": 4.519, "c": 4.38}, "sites": [["Hf", "1a", 0, 0, 0], ["Zr", "2e", 0, 0.5, 0.5], ["Nb", "1c", 0.5, 0.5, 0], ["O", "1b", 0, 0, 0.5]], "relaxed_in": "r²SCAN", "starting_structure": "a calculated one from the Alexandria database"}, "values": {"plasma_frequency_eV": 4.61, "rms_fermi_velocity_1e5_m_per_s": 5.16, "resistivity_times_mean_free_path_1e-16_ohm_m2": 12.5, "lowest_plasma_frequency_eV": 4.54, "highest_plasma_frequency_eV": 4.75, "resistivity_times_mean_free_path_along_best_axis_1e-16_ohm_m2": 12.1, "resistivity_times_mean_free_path_along_worst_axis_1e-16_ohm_m2": 12.7}, "ground_state": {"method": "r²SCAN", "program": "dft", "energy_above_hull_meV_per_atom": 93, "magnetic_order": "none"}, "notes_on_the_results": {"notes": ["The plasma frequency is 4.54 eV in the ab plane and 4.75 along c, with a root mean square of 4.61. On their own k-mesh, these sums have 0.55 states per eV and atom at the Fermi level.", "The resistivity times λ is 12.7 × 10⁻¹⁶ Ω m² in the ab plane and 12.1 along c, with a harmonic mean of 12.5."]}, "run_times": {"this_property": ["r²SCAN single point with band energies, 3 runs (5 atoms, 490 k-points): from 10 s (bands at 96 k-points) to 16 s (bands at 320 k-points) on 4 vCPUs (Intel Xeon), summing to 38 s.", "BoltzTraP2, band interpolation and Boltzmann transport, 2 runs (5 atoms, 6 bands): 6 s (96 irreducible k-points) and 6 s (224 irreducible k-points) on 4 vCPUs (Intel Xeon).", "Together these used 3.3 vCPU-minutes."]}}